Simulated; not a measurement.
{"formula": "WMo2", "space_group": "I4/mmm", "property": "Bader charges", "method": {"name": "r²SCAN, with Bader's analysis of the density", "program": "our DFT code", "known_error": "In our tests on over 100 crystals, our DFT code's and VASP's mean charges of an element differed by 0.01 e in the median, and by about 0.3 e at most, in perchlorates, where our DFT code's match a calculation with all the electrons."}, "notes": ["A Bader charge is not an oxidation state: in a salt it's usually smaller, and in an alloy it also counts how the atoms share the space.", "Our own script averages the atoms' charges, and gives any maximum of the density on a bond between two like atoms of a non-metal or metalloid to those atoms.", "Electrons between the atoms, as in an electride, count as an atom's unless the density has a maximum there.", "The values leave out spin–orbit coupling."], "values": {"mean_charges_e": {"W": -0.1, "Mo": 0.05}, "mean_basin_volumes_Å3": {"W": 16.6, "Mo": 15.3}}, "structure": {"cell": {"a": 3.156, "c": 9.473}, "sites": [["W", "2a", 0, 0, 0], ["Mo", "4e", 0, 0, 0.3332]], "relaxed_in": "r²SCAN", "starting_structure": "a calculated one from the Alexandria database"}, "ground_state": {"method": "r²SCAN", "program": "our DFT code", "energy_above_hull_meV_per_atom": 2, "magnetic_order": "none"}, "run_times": {"this_property": ["Our DFT code, r²SCAN single point with Bader charges (3 atoms, 4,608 k-points): 20 s on 4 vCPUs (Intel Xeon)."]}}